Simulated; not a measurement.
{"series": "Capture at the (+1/0) level of Ge_Si in 4H-SiC, alone and with a neighbouring defect", "what_changes": "the neighbour", "about": "These values are gathered from the members' own records, and the series may have further members that aren't given here. A pair of members is compared in the methods that have both. The methods disagree on it if two put it in opposite orders, each by more than any stated margin, and it's otherwise too close to tell if one is within that margin. Signs are counted likewise. A percentage is null where the mean size is within the margin. Agreement between methods doesn't show that they're right.", "quantities": [{"quantity": "the level above the valence band, in eV", "methods_and_checks": ["DFT, in supercells of 120 to 224 sites, with the screened hybrid HSE06, r²SCAN with 1/ε∞ of exact exchange (DD-r²SCAN), the middle-range hybrid HISS and plain r²SCAN. Each has its own band edges and its own curves, along the line between the two charges' minima. A small v is a vacancy. HSE06's levels passed their lab check, missing 55 measured ones, mostly in Si, Ge and GaN, by 0.13 eV on average (10% of the gap), while HISS's and r²SCAN's failed it. HSE06's differences within a host missed by 0.14 eV, nearly their own mean size, its only three in oxides were about 0.4 eV too shallow, and no gate oxide or silicon nitride was checked."], "members": [{"member": "Ge_Si–v_C", "note": "It lies on the hexagonal site of Si and the quasi-cubic site of C. Its own record has further notes.", "HSE06": 1.72, "DD-r²SCAN": 1.94, "HISS": 2.07}, {"member": "Ge_Si–H_i", "note": "It lies on the quasi-cubic site of Si. 0 is never the stable charge. Its own record has further notes.", "HSE06": 2.36, "DD-r²SCAN": 2.46, "HISS": 2.75, "r²SCAN": 1.89}, {"member": "B_C–Ge_Si", "note": "It lies on the hexagonal site of Si and the quasi-cubic site of C. Its own record has further notes. It's outside the gap in r²SCAN.", "HSE06": 0.1, "HISS": 0.26, "r²SCAN": -0.08}, {"member": "Ge_Si–C_i", "note": "It lies on the quasi-cubic site of Si. Its own record has further notes."}, {"member": "Ge_Si–N_i", "note": "It lies on the quasi-cubic site of Si. Its own record has further notes.", "DD-r²SCAN": 1.02, "HISS": 1.15}, {"member": "Ge_Si–O_C", "note": "It lies on the hexagonal site of Si and the quasi-cubic site of C. Its own record has further notes.", "HSE06": 2.17, "HISS": 2.55, "r²SCAN": 1.78}, {"member": "Ge_Si–O_i", "note": "It lies on the quasi-cubic site of Si. Its own record has further notes. It's outside the gap in r²SCAN."}, {"member": "F_C–Ge_Si", "note": "It lies on the hexagonal site of Si and the quasi-cubic site of C. Its own record has further notes.", "HSE06": 2.87, "DD-r²SCAN": 2.98, "HISS": 3.27, "r²SCAN": 2.41}, {"member": "Ge_Si–Mg_Si", "note": "It lies on the hexagonal site of Si and the quasi-cubic site of Si. Its own record has further notes.", "HISS": 0.54, "r²SCAN": 0.05}, {"member": "Ge_Si–Si_C", "note": "It lies on the hexagonal site of Si and the quasi-cubic site of C. Its own record has further notes. The search for starts, in HSE06 or r²SCAN, met a state well under its own lowest Ge_Si–Si_C(+1), at this charge or another, in which the host had rearranged further or another defect had formed. That state wasn't taken as a start. The search for starts, in HSE06 or r²SCAN, met a state well under its own lowest Ge_Si–Si_C(0), at this charge or another, in which the host had rearranged further or another defect had formed. That state wasn't taken as a start.", "HISS": 0.44, "r²SCAN": 0.06}, {"member": "Ge_Si–S_C", "note": "It lies on the hexagonal site of C and the hexagonal site of Si. Its own record has further notes.", "HSE06": 2.77, "DD-r²SCAN": 2.95, "HISS": 3.18, "r²SCAN": 2.36}, {"member": "Ge_Si–V_Si", "note": "It lies on the hexagonal site of Si and the quasi-cubic site of Si.", "HSE06": 1.07, "DD-r²SCAN": 1.21, "HISS": 1.01}]}, {"quantity": "the mean of the two charges' relaxation energies, in eV"}, {"quantity": "the classical barrier to capturing an electron, in eV, where the level is in the gap and the curves give one under 2.5", "methods_and_checks": ["DFT, in supercells of 120 to 224 sites, with the screened hybrid HSE06, r²SCAN with 1/ε∞ of exact exchange (DD-r²SCAN), the middle-range hybrid HISS and plain r²SCAN. Each has its own band edges and its own curves, along the line between the two charges' minima. A small v is a vacancy. These missed their lab check: half of 16 in HSE06 were 0.12 to 2.3 eV where the measured activation energy is under 0.09, so a high one doesn't show that the real capture is slow."], "members": [{"member": "Ge_Si–v_C", "note": "It lies on the hexagonal site of Si and the quasi-cubic site of C. Its own record has further notes. HSE06's, DD-r²SCAN's, HISS's and r²SCAN's rest on an extended curve."}, {"member": "Ge_Si–H_i", "note": "It lies on the quasi-cubic site of Si. 0 is never the stable charge. Its own record has further notes. HSE06's, DD-r²SCAN's, HISS's and r²SCAN's rest on an extended curve."}, {"member": "B_C–Ge_Si", "note": "It lies on the hexagonal site of Si and the quasi-cubic site of C. Its own record has further notes. HSE06's is over 2.5."}, {"member": "Ge_Si–C_i", "note": "It lies on the quasi-cubic site of Si. Its own record has further notes. DD-r²SCAN's and HISS's rest on an extended curve."}, {"member": "Ge_Si–N_i", "note": "It lies on the quasi-cubic site of Si. Its own record has further notes. DD-r²SCAN's and HISS's rest on an extended curve."}, {"member": "Ge_Si–O_C", "note": "It lies on the hexagonal site of Si and the quasi-cubic site of C. Its own record has further notes. HSE06's is not found, as the level stops moving."}, {"member": "Ge_Si–O_i", "note": "It lies on the quasi-cubic site of Si. Its own record has further notes. HSE06's is not found, as the level stops moving."}, {"member": "F_C–Ge_Si", "note": "It lies on the hexagonal site of Si and the quasi-cubic site of C. Its own record has further notes. HSE06's, DD-r²SCAN's, HISS's and r²SCAN's rest on an extended curve.", "DD-r²SCAN": 0.0, "HISS": 0.02, "r²SCAN": 0.05}, {"member": "Ge_Si–Mg_Si", "note": "It lies on the hexagonal site of Si and the quasi-cubic site of Si. Its own record has further notes. HSE06's is over 2.5."}, {"member": "Ge_Si–Si_C", "note": "It lies on the hexagonal site of Si and the quasi-cubic site of C. Its own record has further notes. HSE06's is over 2.5."}, {"member": "Ge_Si–S_C", "note": "It lies on the hexagonal site of C and the hexagonal site of Si. Its own record has further notes. HSE06's, DD-r²SCAN's and HISS's rest on an extended curve.", "HSE06": 0.0, "HISS": 0.0, "r²SCAN": 0.0}, {"member": "Ge_Si–V_Si", "note": "It lies on the hexagonal site of Si and the quasi-cubic site of Si. HSE06's and r²SCAN's rest on an extended curve."}]}, {"quantity": "the classical barrier to capturing a hole, in eV, where the level is in the gap and the curves give one under 2.5", "methods_and_checks": ["DFT, in supercells of 120 to 224 sites, with the screened hybrid HSE06, r²SCAN with 1/ε∞ of exact exchange (DD-r²SCAN), the middle-range hybrid HISS and plain r²SCAN. Each has its own band edges and its own curves, along the line between the two charges' minima. A small v is a vacancy. These missed their lab check: half of 16 in HSE06 were 0.12 to 2.3 eV where the measured activation energy is under 0.09, so a high one doesn't show that the real capture is slow."], "members": [{"member": "Ge_Si–v_C", "note": "It lies on the hexagonal site of Si and the quasi-cubic site of C. Its own record has further notes. r²SCAN's rests on an extended curve."}, {"member": "Ge_Si–H_i", "note": "It lies on the quasi-cubic site of Si. 0 is never the stable charge. Its own record has further notes."}, {"member": "B_C–Ge_Si", "note": "It lies on the hexagonal site of Si and the quasi-cubic site of C. Its own record has further notes.", "DD-r²SCAN": 0.0, "HISS": 0.01}, {"member": "Ge_Si–C_i", "note": "It lies on the quasi-cubic site of Si. Its own record has further notes."}, {"member": "Ge_Si–N_i", "note": "It lies on the quasi-cubic site of Si. Its own record has further notes.", "r²SCAN": 0.04}, {"member": "Ge_Si–O_C", "note": "It lies on the hexagonal site of Si and the quasi-cubic site of C. Its own record has further notes. HSE06's, DD-r²SCAN's and r²SCAN's rest on an extended curve.", "r²SCAN": 0.06}, {"member": "Ge_Si–O_i", "note": "It lies on the quasi-cubic site of Si. Its own record has further notes. HSE06's, DD-r²SCAN's and HISS's rest on an extended curve."}, {"member": "F_C–Ge_Si", "note": "It lies on the hexagonal site of Si and the quasi-cubic site of C. Its own record has further notes. HSE06's is over 2.5."}, {"member": "Ge_Si–Mg_Si", "note": "It lies on the hexagonal site of Si and the quasi-cubic site of Si. Its own record has further notes.", "HSE06": 0.0, "HISS": 0.02}, {"member": "Ge_Si–Si_C", "note": "It lies on the hexagonal site of Si and the quasi-cubic site of C. Its own record has further notes. DD-r²SCAN's and HISS's rest on an extended curve.", "HSE06": 0.0, "DD-r²SCAN": 0.02, "HISS": 0.0}, {"member": "Ge_Si–S_C", "note": "It lies on the hexagonal site of C and the hexagonal site of Si. Its own record has further notes."}, {"member": "Ge_Si–V_Si", "note": "It lies on the hexagonal site of Si and the quasi-cubic site of Si."}]}]}